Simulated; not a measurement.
{"formula": "Rb2PdC2", "space_group": "P-3m1", "property": "relaxed structure and formation energy", "method": {"name": "r²SCAN", "program": "dft", "known_error": "On alloys and other crystals with few anions or none in our tests, it missed measured formation enthalpies by 0.05 eV per atom and volumes by 1.5% on average. Its competing phases and elements may have used one too. Put on one zero, their energies agreed within 0.13 meV per atom in nine of ten, but about one magnetic run in fifty ended in another state."}, "notes": ["A learned potential took the relaxation's first steps, and DFT finished it. No distortion of lower symmetry was looked for, except any that an order of spins or orbitals brings, so the crystal may be unstable against one.", "The hull is built from a list of measured and predicted phases of these elements, in the same method. Most of those were relaxed by a learned potential and then loosely by DFT, which in a few left the potential's cell as it was.", "In our tests the cohesive energies of 22 transition metals missed by 0.4 eV per atom on average, and a compound carries its elements' errors in proportion.", "Our list of phases has no other structure of this formula, so none was compared.", "In an intermetallic compound, boride, carbide or silicide of a transition metal, the gap in r²SCAN can be too wide as well as too narrow."], "structure": {"cell": {"a": 5.386, "c": 5.267}, "sites": [["Rb", "2d", "1/3", "2/3", 0.2834], ["Pd", "1a", 0, 0, 0], ["C", "2c", 0, 0, 0.3801]], "relaxed_in": "r²SCAN", "before_relaxation": {"source": "a measured one from the Crystallography Open Database", "space_group": "P-3m1", "cell": {"a": 5.358, "c": 5.289}, "sites": [["Rb", "2d", "1/3", "2/3", 0.2775], ["Pd", "1a", 0, 0, 0], ["C", "2c", 0, 0, 0.3809]]}}, "values": {"formation_energy_eV_per_atom": -0.041, "energy_above_hull_meV_per_atom": 0, "cohesive_energy_eV_per_atom": 4.21, "band_gap_eV": 1.73, "gap_is_direct": true, "least_direct_gap_eV": 1.73, "density_g_per_cm3": 3.78, "volume_Å3_per_atom": 26.46, "magnetic_order": "none", "dimensions_of_bonding": 3, "is_polar": false, "nearest_neighbours_Å": {"C–C": 1.26, "Pd–C": 2.0, "Rb–C": 3.15}, "neighbours": {"Rb": "6 C (3 at 3.15 and 3 at 3.58 Å) and 3 Pd at 3.45 Å", "Pd": "2 C at 2.00 Å (180° apart)", "C": "1 C at 1.26 Å, 1 Pd at 2.00 Å (C–C–Pd 180°) and 6 Rb (3 at 3.15 and 3 at 3.58 Å)"}, "shortest_distances_of_other_pairs_Å": {"Rb–Rb": 3.86}, "lowest_mixture_of_other_formulas": [{"formula": "RbC8", "space_group": "Fddd", "share_of_atoms": 0.45, "formation_energy_eV_per_atom": -0.06, "structure_is_from": "the Materials Project"}, {"formula": "RbPd2", "space_group": "Cmcm", "share_of_atoms": 0.3, "formation_energy_eV_per_atom": -0.025, "structure_is_from": "our own calculations"}, {"formula": "Rb", "share_of_atoms": 0.25}], "energy_above_that_mixture_meV_per_atom": -7}, "measured": ["Measured at an unlisted temperature: a = 5.358 Å and c = 5.289 Å (Ruschewitz, Zeitschrift für anorganische und allgemeine Chemie 627, 1231, 2001; COD 1526412). The relaxed volume is 0.6% larger. In the measured cell, the relaxed fractional coordinates put every atom within 0.04 Å of its measured place.", "The measured optical gap is 2.77 eV, at the absorption edge's inflection point, at an unstated temperature, by diffuse reflectance, on a powder, taken here to be of the form with space group P-3m1 (Billetter, thesis, 2010).", "The measured highest zone-centre phonon that isn't an LO mode is 1842 cm⁻¹, the C–C stretch (quoted by Billetter, thesis, 2010).", "Measured: volume 26.30 Å³/atom (diffraction)."], "notes_on_the_results": {"notes": ["The formation energy is relative to bcc Rb, fcc Pd (ferromagnetic in r²SCAN, unlike the real metal; the moments lower it by about 10 meV per atom) and graphite.", "The relaxed crystal is itself among the listed phases, one from the Materials Project, and the Materials Project or the COD lists a sample in its space group.", "No moments survive from a start with parallel spins.", "The band gap is direct, at L."]}, "run_times": {"relaxation_and_ground_state": ["r²SCAN single point, 2 runs (5 atoms): 4 s (336 k-points) and 5 s (5×5×5 k-mesh, spin-polarised) on 4 vCPUs (AMD EPYC).", "r²SCAN relaxation (5 atoms, 5×5×5 k-mesh, 6 steps): 10 s on 4 vCPUs (AMD EPYC).", "r²SCAN single point with band energies, 2 runs (5 atoms, 5×5×5 k-mesh): 7 s (bands at 42 k-points) and 10 s (bands at 75 k-points) on 4 vCPUs (AMD EPYC).", "Together these used 2.4 vCPU-minutes."]}}